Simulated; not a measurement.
{"formula": "BaAg2Zn3", "space_group": "C2/m", "property": "orbital make-up of the electronic states", "method": {"name": "r²SCAN, with Löwdin's projections of the states", "program": "our DFT code", "known_error": "In our tests on 61 crystals, our DFT code and VASP agreed within 0.05 eV on a centre and 1 point on a share nine times in ten, but another choice of orbitals often changes a share by 10 to 60% of itself, and typically moves a centre by 0.1 eV, or by 0.3 for an early metal's d and 0.7 for a metal's p."}, "notes": ["Our DFT code projects the states on free atoms' orbitals, made orthogonal by Löwdin's method, and our own script averages over energy, so counts and shares are approximate.", "A shell's centre is the mean energy of the middle 80% of its filled states, over all its element's atoms, and its marks are the means around their 10% and 90% points. Its count includes its share of the bonds, so a formally empty shell has one too.", "In our tests against measurement (in arXiv:1505.05245 and arXiv:2007.11150), r²SCAN put the d states of Zn and Cd 1.6 to 3.2 eV too high.", "Energies are from the Fermi level, and states are counted down to −12 eV, or −17 for Ba 5p and Zn 3d. A shell may have gaps between its marks, so its centre is a mean and needn't be a level. Weight in a distant band can pull a mark far out, and the centre too.", "Densities of states are of both spins, and are converged to about 5%, except beside narrow peaks and in dips. Those at the Fermi level are averaged over about 0.1 eV, so beside a steep edge they take in its tail.", "The empty d shell of Ba is projected on for the shares, and not for the counts.", "The d shell of Ba is wide enough to take in part of the neighbours' states, so its weight at the Fermi level can be too high.", "These states are calculated without spin–orbit coupling, which would split Ba 5p."], "caution": "Some of these results are doubtful; see the notes after them.", "structure": {"cell": {"a": 16.606, "b": 4.493, "c": 7.882, "beta": 114.85}, "sites": [["Ba", "4i", 0.1521, 0, 0.0853], ["Ag", "4i", 0.1693, 0, 0.6239], ["Ag", "4i", 0.4783, 0, 0.8055], ["Zn", "4i", 0.0042, 0, 0.3457], ["Zn", "4i", 0.3076, 0, 0.54], ["Zn", "4i", 0.4135, 0, 0.3679]], "relaxed_in": "r²SCAN", "starting_structure": "a calculated one from the Alexandria database"}, "values": {"filled_shells": {"Ba 5p": {"electrons_per_atom": 6.0, "centre_eV": -14.09, "lower_mark_eV": -14.2, "upper_mark_eV": -14.0}, "Ag 4d": {"electrons_per_atom": 9.9, "centre_eV": -5.14, "lower_mark_eV": -6.1, "upper_mark_eV": -4.4}, "Zn 3d": {"electrons_per_atom": 10.0, "centre_eV": -7.59, "lower_mark_eV": -8.0, "upper_mark_eV": -7.0}}, "states_at_the_fermi_level_per_eV_per_atom": 0.39, "mean_states_per_eV_per_atom_in_ranges_from_the_fermi_level": {"−1.5 to 0 eV": 0.35, "−0.3 to 0 eV": 0.4, "0 to 0.3 eV": 0.43, "0 to 1.5 eV": 0.47}, "shares_at_the_fermi_level_percent": {"Ba 5d": 32, "Ag 4d": 3, "Zn 3d": 1, "the rest": 64}, "states_at_the_fermi_level_per_eV_per_atom_of_its_element": {"Ba 5d": 0.75, "Ag 4d": 0.036, "Zn 3d": 0.005}}, "ground_state": {"method": "r²SCAN", "program": "our DFT code", "energy_above_hull_meV_per_atom": 83, "magnetic_order": "none"}, "notes_on_the_results": {"notes": ["Within 1.5 eV of the Fermi level the density of states, per eV and atom and averaged over about 0.1 eV, is highest (0.60) at +0.65 eV. Within 1.5 eV of the Fermi level it is lowest (0.30) at the lower end of that range.", "The rest of the states lies in shells that aren't named, such as most elements' outer s, or in no orbital, as between the atoms. At the Fermi level it is so large that the named shells are a poor description. Most metals' empty p shells aren't projected on, so their neighbours' counts and shares take in part of that weight.", "The remaining notes are on the crystal's structure and ground state.", "Another structure of this formula, one from Alexandria in space group Cmcm, lies 49 meV per atom below the crystal."]}, "run_times": {"this_property": ["Our DFT code, r²SCAN single point with density of states, 2 runs (12 atoms, 320 k-points, 2,025-point k-mesh for the density of states): 46 to 63 s each on 16 vCPUs (AMD EPYC).", "Of these, the runs added for the analysis of the shells (methods run: r²SCAN) used 12 vCPU-minutes.", "Of these, the runs added for the analysis of the Fermi level (methods run: r²SCAN) used 17 vCPU-minutes.", "A calculation may also rest on runs that weren't added for it."]}}